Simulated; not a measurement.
{"formula": "Ba2ZnSn", "space_group": "P2_1/m", "property": "orbital make-up of the electronic states", "method": {"name": "r²SCAN, with Löwdin's projections of the states", "program": "our DFT code", "known_error": "In our tests on 61 crystals, our DFT code and VASP agreed within 0.05 eV on a centre and 1 point on a share nine times in ten, but another choice of orbitals often changes a share by 10 to 60% of itself, and typically moves a centre by 0.1 eV, or by 0.3 for an early metal's d and 0.7 for a metal's p."}, "notes": ["Our DFT code projects the states on free atoms' orbitals, made orthogonal by Löwdin's method, and our own script averages over energy, so counts and shares are approximate.", "A shell's centre is the mean energy of the middle 80% of its filled states, over all its element's atoms, and its marks are the means around their 10% and 90% points. Its count includes its share of the bonds, so a formally empty shell has one too.", "In our tests against measurement (in arXiv:1505.05245 and arXiv:2007.11150), r²SCAN put the d states of Zn and Cd 1.6 to 3.2 eV too high.", "Energies are from the Fermi level, and states are counted down to −17 eV. A shell may have gaps between its marks, so its centre is a mean and needn't be a level. Weight in a distant band can pull a mark far out, and the centre too.", "Densities of states are of both spins, and are converged to about 5%, except beside narrow peaks and in dips. Those at the Fermi level are averaged over about 0.1 eV, so beside a steep edge they take in its tail.", "The rest of the states lies in shells that aren't named, such as most elements' outer s, or in no orbital, as between the atoms. Most metals' empty p shells aren't projected on, so their neighbours' counts and shares take in part of that weight.", "The empty d shell of Ba is projected on for the shares, and not for the counts.", "The d shell of Ba is wide enough to take in part of the neighbours' states, so its weight at the Fermi level can be too high.", "These states are calculated without spin–orbit coupling, which would split Ba 5p and Sn 5p."], "caution": "The crystal's structure or ground state is in some doubt; see the notes after the results.", "values": {"filled_shells": {"Ba 5p": {"electrons_per_atom": 6.0, "centre_eV": -14.32, "lower_mark_eV": -14.5, "upper_mark_eV": -14.2}, "Zn 3d": {"electrons_per_atom": 10.0, "centre_eV": -7.36, "lower_mark_eV": -7.5, "upper_mark_eV": -7.2}, "Sn 5s": {"electrons_per_atom": 1.8, "centre_eV": -6.85, "lower_mark_eV": -7.7, "upper_mark_eV": -4.2}, "Sn 5p": {"electrons_per_atom": 4.3, "centre_eV": -1.38, "lower_mark_eV": -3.9, "upper_mark_eV": -0.6}}, "states_at_the_fermi_level_per_eV_per_atom": 0.16, "mean_states_per_eV_per_atom_in_ranges_from_the_fermi_level": {"−1.5 to 0 eV": 0.74, "−0.3 to 0 eV": 0.14, "0 to 0.3 eV": 0.66, "0 to 1.5 eV": 0.9}, "shares_at_the_fermi_level_percent": {"Ba 5d": 54, "Sn 5p": 23, "Sn 5s": 1, "the rest": 22}, "states_at_the_fermi_level_per_eV_per_atom_of_its_element": {"Ba 5d": 0.17, "Zn 3d": 0.001, "Sn 5s": 0.007, "Sn 5p": 0.15}}, "structure": {"cell": {"a": 7.096, "b": 4.823, "c": 9.502, "beta": 109.67}, "sites": [["Ba", "2e", 0.2117, 0.25, 0.4178], ["Ba", "2e", 0.2232, 0.25, 0.9397], ["Zn", "2e", 0.6145, 0.25, 0.778], ["Sn", "2e", 0.6388, 0.25, 0.2858]], "relaxed_in": "r²SCAN", "starting_structure": "a calculated one from the Alexandria database"}, "ground_state": {"method": "r²SCAN", "program": "our DFT code", "energy_above_hull_meV_per_atom": 86, "magnetic_order": "none"}, "notes_on_the_results": {"notes": ["Within 1.5 eV of the Fermi level the density of states, per eV and atom and averaged over about 0.1 eV, is highest (1.27) at +0.90 eV. It stays above half of that from +0.12 to +1.48 eV. Within 1.5 eV of the Fermi level it is lowest (0.12) at −0.10 eV.", "The remaining notes are on the crystal's structure and ground state.", "The ground state's bands, in r²SCAN, touch or overlap only slightly, and that functional can close a real gap."]}, "run_times": {"this_property": ["Our DFT code, r²SCAN single point with density of states, 2 runs (8 atoms, 192 k-points, 1,120-point k-mesh for the density of states): 26 to 94 s each on 16 vCPUs.", "Of these, the runs added for the analysis of the shells (methods run: r²SCAN) used 25 vCPU-minutes.", "Of these, the runs added for the analysis of the Fermi level (methods run: r²SCAN) used 6.9 vCPU-minutes.", "A calculation may also rest on runs that weren't added for it."]}}